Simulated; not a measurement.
{"series": "The ions of RuHₙCl, in the gas", "what_changes": "the number of H ligands, n", "about": "These values are gathered from the members' own records, and the series may have further members that aren't given here. A pair of members is compared in the methods that have both. The methods disagree on it if two put it in opposite orders, each by more than any stated margin, and it's otherwise too close to tell if one is within that margin. Signs are counted likewise. A percentage is null where the mean size is within the margin. Agreement between methods doesn't show that they're right.", "quantities": [{"quantity": "the vertical ionisation energy, in eV", "methods_and_checks": ["Single points in PySCF, in a triple-zeta basis with diffuse functions (quadruple zeta for CCSD(T)), on ωB97X-D3(BJ) structures, with a shared spin–orbit shift and, unless the value is vertical, zero-point energy. A member may never have been made. The check that follows covers only the members that are marked as within it. On 24 measured vertical ionisation energies of transition metals' compounds (d⁰ and d¹⁰ halides and oxides, metallocenes and two carbonyls), ωB97M-V is off by a mean of 0.22 eV (2.3%), which passes the limit of 5% that was set beforehand, as do its trends."], "members": [{"member": "RuCl", "note": "The spin–orbit shift, which is only rough for a transition metal's ions, is 0.16 eV for this value.", "ωB97M-V": 8.41, "PBE0-D3(BJ)": 8.27, "r²SCAN-D4": 8.16, "B2GP-PLYP-D3(BJ)": 8.29, "CCSD(T)": 8.22}, {"member": "RuHCl", "note": "The methods disagree on the spin of RuHCl: the triplet is lower in ωB97M-V, by up to 0.05 eV. The relaxed RuHCl is taken as the quintet in every method.", "ωB97M-V": 9.97, "PBE0-D3(BJ)": 9.71, "r²SCAN-D4": 9.54, "B2GP-PLYP-D3(BJ)": 9.78, "CCSD(T)": 9.74}, {"member": "RuH2Cl", "note": "One start of RuH2Cl rearranged or fell apart, and ended 0.3 eV lower in the search's def2-SVP. The values are for the intact form.", "ωB97M-V": 8.86, "PBE0-D3(BJ)": 8.7, "r²SCAN-D4": 8.59, "B2GP-PLYP-D3(BJ)": 8.75, "CCSD(T)": 8.74}], "agreement": {"margin": 0.05, "all methods": {"on_each_member's_sign": {"agree": 3, "disagree": 0}, "on_each_pair's_order": {"agree": 3, "disagree": 0}}, "PBE0-D3(BJ) against ωB97M-V": {"on_each_member's_sign": {"agree": 3, "disagree": 0}, "on_each_pair's_order": {"agree": 3, "disagree": 0}, "mean_difference": -0.187, "mean_absolute_difference_as_percent_of_the_mean_size": 2.1, "mean_absolute_difference_in_changes_between_members_as_percent_of_their_mean_size": 7.7}, "r²SCAN-D4 against ωB97M-V": {"on_each_member's_sign": {"agree": 3, "disagree": 0}, "on_each_pair's_order": {"agree": 3, "disagree": 0}, "mean_difference": -0.317, "mean_absolute_difference_as_percent_of_the_mean_size": 3.5, "mean_absolute_difference_in_changes_between_members_as_percent_of_their_mean_size": 11.5}, "B2GP-PLYP-D3(BJ) against ωB97M-V": {"on_each_member's_sign": {"agree": 3, "disagree": 0}, "on_each_pair's_order": {"agree": 3, "disagree": 0}, "mean_difference": -0.14, "mean_absolute_difference_as_percent_of_the_mean_size": 1.5, "mean_absolute_difference_in_changes_between_members_as_percent_of_their_mean_size": 5.1}, "CCSD(T) against ωB97M-V": {"on_each_member's_sign": {"agree": 3, "disagree": 0}, "on_each_pair's_order": {"agree": 3, "disagree": 0}, "mean_difference": -0.18, "mean_absolute_difference_as_percent_of_the_mean_size": 2.0, "mean_absolute_difference_in_changes_between_members_as_percent_of_their_mean_size": 7.1}}}, {"quantity": "the adiabatic ionisation energy, in eV", "methods_and_checks": ["Single points in PySCF, in a triple-zeta basis with diffuse functions (quadruple zeta for CCSD(T)), on ωB97X-D3(BJ) structures, with a shared spin–orbit shift and, unless the value is vertical, zero-point energy. A member may never have been made. Each ion has the lowest form that any start reached. Other isomers weren't searched for, and may lie lower. The check that follows covers only the members that are marked as within it. On 23 measured adiabatic ionisation energies of transition metals' compounds (small oxides, carbonyls, Cp compounds and three monofluorides), ωB97M-V is off by a mean of 0.22 eV (2.9%), which passes the limit of 5% that was set beforehand, as do its trends."], "members": [{"member": "RuCl", "note": "The spin–orbit shift, which is only rough for a transition metal's ions, is 0.16 eV for this value.", "ωB97M-V": 8.3, "PBE0-D3(BJ)": 8.15, "r²SCAN-D4": 8.05, "B2GP-PLYP-D3(BJ)": 8.18, "CCSD(T)": 8.12}, {"member": "RuHCl", "note": "The methods disagree on the spin of RuHCl: the triplet is lower in ωB97M-V, by up to 0.05 eV. The relaxed RuHCl is taken as the quintet in every method.", "ωB97M-V": 8.48, "PBE0-D3(BJ)": 8.44, "r²SCAN-D4": 8.36, "B2GP-PLYP-D3(BJ)": 8.43, "CCSD(T)": 8.5}, {"member": "RuH2Cl", "note": "RuH2Cl⁺ has 1 new H–H contact at a bonding distance (0.78 Å). So this value isn't comparable with an intact ion's. One start of RuH2Cl rearranged or fell apart, and ended 0.3 eV lower in the search's def2-SVP. The values are for the intact form. The triplet of RuH2Cl⁺ lies too close to its quintet to be sure of its spin.", "ωB97M-V": 8.24, "PBE0-D3(BJ)": 8.14, "r²SCAN-D4": 8.28, "B2GP-PLYP-D3(BJ)": 8.16, "CCSD(T)": 8.19}], "agreement": {"margin": 0.05, "all methods": {"on_each_member's_sign": {"agree": 3, "disagree": 0}, "on_each_pair's_order": {"agree": 2, "disagree": 1}}, "PBE0-D3(BJ) against ωB97M-V": {"on_each_member's_sign": {"agree": 3, "disagree": 0}, "on_each_pair's_order": {"agree": 2, "disagree": 0, "too_close_to_tell": 1}, "mean_difference": -0.0967, "mean_absolute_difference_as_percent_of_the_mean_size": 1.2, "mean_absolute_difference_in_changes_between_members_as_percent_of_their_mean_size": 45.8}, "r²SCAN-D4 against ωB97M-V": {"on_each_member's_sign": {"agree": 3, "disagree": 0}, "on_each_pair's_order": {"agree": 2, "disagree": 1}, "mean_difference": -0.11, "mean_absolute_difference_as_percent_of_the_mean_size": 1.6, "mean_absolute_difference_in_changes_between_members_as_percent_of_their_mean_size": 120.8}, "B2GP-PLYP-D3(BJ) against ωB97M-V": {"on_each_member's_sign": {"agree": 3, "disagree": 0}, "on_each_pair's_order": {"agree": 2, "disagree": 0, "too_close_to_tell": 1}, "mean_difference": -0.0833, "mean_absolute_difference_as_percent_of_the_mean_size": 1.0, "mean_absolute_difference_in_changes_between_members_as_percent_of_their_mean_size": 29.2}, "CCSD(T) against ωB97M-V": {"on_each_member's_sign": {"agree": 3, "disagree": 0}, "on_each_pair's_order": {"agree": 2, "disagree": 1}, "mean_difference": -0.07, "mean_absolute_difference_as_percent_of_the_mean_size": 1.0, "mean_absolute_difference_in_changes_between_members_as_percent_of_their_mean_size": 83.3}}}, {"quantity": "the adiabatic electron affinity, in eV", "methods_and_checks": ["Single points in PySCF, in a triple-zeta basis with diffuse functions (quadruple zeta for CCSD(T)), on ωB97X-D3(BJ) structures, with a shared spin–orbit shift and, unless the value is vertical, zero-point energy. A member may never have been made. Each ion has the lowest form that any start reached. Other isomers weren't searched for, and may lie lower. The check that follows covers only the members that are marked as within it. On 36 measured adiabatic electron affinities of transition metals' compounds (mostly oxides and carbonyls, with only two halides), ωB97M-V is off by a mean of 0.20 eV (9.8%), which passes the limit of 12% that was set beforehand, as do its trends."], "members": [{"member": "RuCl", "note": "The spin–orbit shift, which is only rough for a transition metal's ions, is 0.15 eV for this value.", "ωB97M-V": 1.24, "PBE0-D3(BJ)": 1.33, "r²SCAN-D4": 1.51, "B2GP-PLYP-D3(BJ)": 1.4, "CCSD(T)": 1.57}, {"member": "RuHCl", "note": "The methods disagree on the spin of RuHCl: the triplet is lower in ωB97M-V, by up to 0.05 eV. The relaxed RuHCl is taken as the quintet in every method.", "ωB97M-V": 2.36, "PBE0-D3(BJ)": 2.1, "r²SCAN-D4": 2.1, "B2GP-PLYP-D3(BJ)": 2.29, "CCSD(T)": 2.27}, {"member": "RuH2Cl", "note": "One start of RuH2Cl rearranged or fell apart, and ended 0.3 eV lower in the search's def2-SVP. The values are for the intact form.", "ωB97M-V": 2.38, "PBE0-D3(BJ)": 2.28, "r²SCAN-D4": 2.28, "B2GP-PLYP-D3(BJ)": 2.35, "CCSD(T)": 2.4}], "agreement": {"margin": 0.05, "all methods": {"on_each_member's_sign": {"agree": 3, "disagree": 0}, "on_each_pair's_order": {"agree": 2, "disagree": 0, "too_close_to_tell": 1}}, "PBE0-D3(BJ) against ωB97M-V": {"on_each_member's_sign": {"agree": 3, "disagree": 0}, "on_each_pair's_order": {"agree": 2, "disagree": 0, "too_close_to_tell": 1}, "mean_difference": -0.09, "mean_absolute_difference_as_percent_of_the_mean_size": 7.5, "mean_absolute_difference_in_changes_between_members_as_percent_of_their_mean_size": 30.7}, "r²SCAN-D4 against ωB97M-V": {"on_each_member's_sign": {"agree": 3, "disagree": 0}, "on_each_pair's_order": {"agree": 2, "disagree": 0, "too_close_to_tell": 1}, "mean_difference": -0.03, "mean_absolute_difference_as_percent_of_the_mean_size": 10.5, "mean_absolute_difference_in_changes_between_members_as_percent_of_their_mean_size": 46.5}, "B2GP-PLYP-D3(BJ) against ωB97M-V": {"on_each_member's_sign": {"agree": 3, "disagree": 0}, "on_each_pair's_order": {"agree": 2, "disagree": 0, "too_close_to_tell": 1}, "mean_difference": 0.02, "mean_absolute_difference_as_percent_of_the_mean_size": 4.3, "mean_absolute_difference_in_changes_between_members_as_percent_of_their_mean_size": 20.2}, "CCSD(T) against ωB97M-V": {"on_each_member's_sign": {"agree": 3, "disagree": 0}, "on_each_pair's_order": {"agree": 2, "disagree": 0, "too_close_to_tell": 1}, "mean_difference": 0.0867, "mean_absolute_difference_as_percent_of_the_mean_size": 7.4, "mean_absolute_difference_in_changes_between_members_as_percent_of_their_mean_size": 36.8}}}, {"quantity": "the peak of the total cross section for ionisation by electrons, in Å²", "methods_and_checks": ["The binary-encounter-Bethe (BEB) model, on PySCF's Hartree–Fock orbitals with its threshold moved to DFT's ionisation energy, or on G₀W₀'s levels from ωB97X-D3(BJ). Both have core potentials beyond Ne. On 1 measured peak cross section of a transition metal's compound, BEB on Hartree–Fock's levels is off by 0.30 Å² (2.0%), but that is too few to judge."], "members": [{"member": "RuCl", "BEB on Hartree–Fock's levels": 9.7, "BEB on G₀W₀'s levels": 11.1}, {"member": "RuHCl", "note": "The methods disagree on the spin of RuHCl: the triplet is lower in ωB97M-V, by up to 0.05 eV. The relaxed RuHCl is taken as the quintet in every method.", "BEB on Hartree–Fock's levels": 8.47, "BEB on G₀W₀'s levels": 9.76}, {"member": "RuH2Cl", "note": "One start of RuH2Cl rearranged or fell apart, and ended 0.3 eV lower in the search's def2-SVP. The values are for the intact form.", "BEB on Hartree–Fock's levels": 9.49, "BEB on G₀W₀'s levels": 11.2}], "agreement": {"BEB on G₀W₀'s levels against BEB on Hartree–Fock's levels": {"on_each_member's_sign": {"agree": 3, "disagree": 0}, "on_each_pair's_order": {"agree": 2, "disagree": 1}, "mean_difference": 1.47, "mean_absolute_difference_as_percent_of_the_mean_size": 15.9, "mean_absolute_difference_in_changes_between_members_as_percent_of_their_mean_size": 34.1}}}, {"quantity": "the mean static electronic polarisability, in Å³", "methods_and_checks": ["ωB97M-V without its VV10 term, in PySCF, with all electrons in x2c-TZVPPall and diffuse functions. The polarisability is the electronic part alone, from the dipole in small static fields. The check that follows covers only the members that are marked as within it. On 16 measured polarisabilities (of hydrides, halides, three metallocenes and OsO4), ωB97M-V is off by a mean of 0.31 Å³ (3.6%), which passes the limit of 6% that was set beforehand, as do its trends."], "members": [{"member": "RuCl", "ωB97M-V": 7.57}, {"member": "RuHCl", "note": "The methods disagree on the spin of RuHCl: the triplet is lower in ωB97M-V, by up to 0.05 eV. The relaxed RuHCl is taken as the quintet in every method.", "ωB97M-V": 8.2}, {"member": "RuH2Cl", "note": "One start of RuH2Cl rearranged or fell apart, and ended 0.3 eV lower in the search's def2-SVP. The values are for the intact form.", "ωB97M-V": 8.03}]}]}